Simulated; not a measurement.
{"title": "First ligand exchange, on α-cristobalite SiO₂(101) with 4.9 single silanols per nm²: SiMe₃Cl binds at O–H and loses Cl as HCl, helped by one H₂O from the gas, which passes the proton on", "sort": "first ligand exchange", "process": "Steps of this sort occur in an inhibitor's adsorption for area-selective deposition. These molecules and this surface are one of many combinations that were calculated for comparison, and need not be a working process.", "equation": "O–H* + SiMe₃Cl + H₂O → O–SiMe₃* + HCl + H₂O", "notation": "A star marks what is bound to the surface. Me is methyl. Energies from the gas include the helping molecule's own adsorption.", "surface": "α-cristobalite SiO₂(101) with 4.9 single silanols per nm²", "molecules": ["SiMe₃Cl, chlorotrimethylsilane", "H₂O, water", "HCl, hydrogen chloride"], "series": [{"series": "on α-cristobalite SiO₂(101) with 4.9 single silanols per nm²: SiMe₃L binds at O–H and loses L as HL, helped by one H₂O from the gas, which passes the proton on", "what_changes": "the ligand L", "here": "Cl"}, {"series": "on α-cristobalite SiO₂(101) with 4.9 single silanols per nm²: a precursor of Si binds at O–H and loses Cl as HCl, helped by one H₂O from the gas, which passes the proton on", "what_changes": "the rest of the precursor", "here": "SiMe₃Cl"}, {"series": "on α-cristobalite SiO₂(101) with 4.9 single silanols per nm²: SiMe₃Cl binds at O–H and loses Cl as HCl, with or without a helper, whose own adsorption counts in energies from the gas", "what_changes": "the helping molecule", "here": "one H₂O from the gas, which passes the proton on"}], "method": {"slab": "The slab was cut from the bulk crystal, with two sheets of tetrahedra. Its lowest layers are held at the bulk's places, and their cut bonds are capped with H. Its top was annealed with the learned potential PET-MAD-S 1.6, and r²SCAN+rVV10 then chose among several forms. The cell has r²SCAN+rVV10's own lattice constants. For this record DFT relaxed all but the 40 held atoms of the slab's 112 (Si₃₂H₁₆O₆₄), in a periodic cell of 12.86 by 12.86 Å at 99° (1.63 nm²) that is 27.5 Å high.", "dft": "Plane-wave PAW DFT in our DFT code, with a cutoff of 540 eV (around which the plane waves fade out), the Γ point alone, Gaussian smearing of 0.01 eV and a dipole correction. Each gas is one molecule in a box, at the same cutoff. Structures were converged on r²SCAN+rVV10's own forces, to 0.03 eV/Å unless a doubt says otherwise, by our optimiser, in which a learned potential only chooses the next point. Each energy is then a single point with a search for lower electronic states, magnetic ones included. The values in HSE06-D3(BJ), rev-vdW-DF2, RPBE and ωB97M-V are such single points on r²SCAN+rVV10's structures, and not those methods' own minima or saddles. RPBE has no dispersion term, so can put a state that dispersion binds, as it does a large adsorbed molecule, far too high.", "search": "Paths were searched with the potential PET-MAD (PET-MAD-S 1.6, learned from r²SCAN without spin), with D3(BJ) added. From 2 choices of reacting atoms it relaxed 224 poses with the bonds half made, tried to climb from 38 of them to saddles, and drove the bonds from 20 other starts, and found 16 paths, repeats included. A second learned potential made 184 further searches for saddles and relaxed 200 poses of the adsorbed gas. The path that is given began as the second potential's proposal. 9 of the lowest paths were then tried in DFT. The record gives one that runs downhill from the gas if there is one, and otherwise the lowest, preferring those without side reactions. Each saddle has a negative curvature in DFT, and was followed down on both sides. A lower path, or another reaction altogether, may exist. Any barrier between the gas and the path's start wasn't searched for in DFT.", "clusters": "A value “on a cluster” is the slab's in ωB97M-V, plus the named method's less ωB97M-V's on C3H15ClO2Si2, which is cut from each structure around the reacting atoms, with H on its 3 cut bonds. A gas is its own cluster. Those runs are our DFT code's, all-electron and scalar-relativistic, with the functionals in x2c-TZVPPall with added diffuse functions, and with no counterpoise correction. CCSD(T) is on restricted Hartree–Fock orbitals, with a frozen core and frozen natural orbitals, in x2c-TZVPPall, and MP2 adds the step to x2c-QZVPPall with diffuse functions, without extrapolating. Whatever the cluster leaves out, such as most of a molecule's binding by dispersion, stays the hybrid's. As a test of the cut, the change from r²SCAN+rVV10 to ωB97M-V in the barrier differs by 0.02 eV between cluster and slab, or 2% of that value.", "zero_point_terms": "They are harmonic, from the vibrations of 20 atoms at and around the reacting bonds, with all the others held. Each is for r²SCAN+rVV10's own states, and needn't suit a method whose value is between others.", "warnings": "The optimiser's points go through the program's interface for dynamics, which can warn of a trajectory's energy whenever the search jumps to an unrelated structure. A real change of electronic state at a given structure shows against its single point, and is then listed as a doubt."}, "known_errors": ["This sort of step missed our check against measurements. Against 4 measured apparent activation energies, of silanes with silica's OH and of water with Al–CH₃, with zero-point terms added, r²SCAN+rVV10 was off by 0.27 eV on average (31% of their mean size), and too low in 2. On the same structures the error was 0.26 eV (30%) in HSE06-D3(BJ), 0.28 eV (33%) in rev-vdW-DF2, 0.48 eV (56%) in RPBE. Of 5 differences over 0.3 eV between those cases, r²SCAN+rVV10 had the right sign in 3, and was off by 0.45 eV (55%) on average. One reference was measured in supercritical CO₂, and one is our slope through two measured rates. No barrier of a metal precursor, or on a nitride, was checked. As a rough test of energies, one molecule's ligand exchanges in r²SCAN+rVV10 released this share of a whole cycle's measured heat, which includes the film's condensation: 72% for Al₂O₃.", "In 97 random steps of this kind, searched with one potential, a second search with twice the tries found a path more than 0.1 eV lower, or one with no barrier, in 16, where barriers averaged 0.9 eV. Three slower ones hadn't ended, and neither search can find a mechanism that wasn't among its routes.", "On our structures, mostly of non-metals, VASP's single points repeated 133 of r²SCAN+rVV10's barriers to 0.008 eV on average (1% of their mean size), and 159 reaction energies to 0.012 eV (1%). A finer k-mesh moved such values by under 0.01 eV on average (under 1%), and by 0.17 eV at most.", "Energies are electronic ones, extrapolated to no smearing, with no zero-point, thermal or entropy terms and no spin–orbit coupling. They hold for this slab and coverage, and the slab's size wasn't varied for this case."], "reacting_bonds": {"site_and_mechanism": "at an OH bonded to one Si, with that group's own hydrogen, with H₂O passing the proton on", "bonds_to_form": ["H109–O127", "H128–Cl126", "Si113–O105"], "bonds_to_break": ["O127–H128", "O105–H109", "Si113–Cl126"]}, "outcome": "Two saddles were found on the path.", "values": [{"quantity": "barrier", "definition": "The energy of saddle 1 less that of the adsorbed complex. It's the path's largest rise from a minimum to a later saddle. The path itself starts 0.18 eV above the latter, and no barrier between those two was calculated.", "eV": {"r²SCAN+rVV10": 1.16, "CCSD(T) on a cluster": 1.29, "HSE06-D3(BJ)": 1.25, "rev-vdW-DF2": 1.16, "RPBE": 1.49, "ωB97M-V": 1.21}, "agreement": "The slab's 4 methods with dispersion span 0.09 eV, or 8% of r²SCAN+rVV10's value.", "zero_point_term_to_add_eV": {"r²SCAN+rVV10": 0.01}}, {"quantity": "saddle's energy from the gas", "definition": "The energy of saddle 1 less that of the reactants apart. It's negative where the saddle lies below the gas's level.", "eV": {"r²SCAN+rVV10": -0.15, "CCSD(T) on a cluster": 0.04, "HSE06-D3(BJ)": -0.09, "rev-vdW-DF2": -0.02, "RPBE": 1.28, "ωB97M-V": -0.05}, "agreement": "The slab's 4 methods with dispersion agree on the sign, and span 0.13 eV, or 87% of r²SCAN+rVV10's value. RPBE, without dispersion, has the opposite sign to r²SCAN+rVV10. CCSD(T) on a cluster has the opposite sign to r²SCAN+rVV10.", "zero_point_term_to_add_eV": {"r²SCAN+rVV10": 0.15}}, {"quantity": "reverse barrier", "definition": "The energy of saddle 1 less that of intermediate 2. It's the largest such rise on the way back from the path's end. In CCSD(T) on a cluster and RPBE, another of the path's saddles or minima gives a larger value, which is the one given.", "eV": {"r²SCAN+rVV10": 1.14, "CCSD(T) on a cluster": 1.14, "HSE06-D3(BJ)": 1.18, "rev-vdW-DF2": 1.09, "RPBE": 1.09, "ωB97M-V": 1.03}, "agreement": "The slab's 4 methods with dispersion span 0.15 eV, or 13% of r²SCAN+rVV10's value.", "zero_point_term_to_add_eV": {"r²SCAN+rVV10": 0.01}}, {"quantity": "adsorption energy", "definition": "The energy of the adsorbed complex less that of the reactants apart. It's negative where the gas binds, before it reacts. Only places near the reacting sites were searched.", "eV": {"r²SCAN+rVV10": -1.3, "CCSD(T) on a cluster": -1.25, "HSE06-D3(BJ)": -1.34, "rev-vdW-DF2": -1.19, "RPBE": -0.21, "ωB97M-V": -1.26}, "agreement": "The slab's 4 methods with dispersion agree on the sign, and span 0.15 eV, or 12% of r²SCAN+rVV10's value. RPBE, without dispersion, has the same sign as r²SCAN+rVV10.", "zero_point_term_to_add_eV": {"r²SCAN+rVV10": 0.14}}, {"quantity": "reaction energy", "definition": "The energy of the products apart less that of the reactants apart. It's negative where the step releases energy. The surface after was relaxed from this path's end, and may not be in its lowest form.", "eV": {"r²SCAN+rVV10": -0.22, "CCSD(T) on a cluster": -0.33, "HSE06-D3(BJ)": -0.29, "rev-vdW-DF2": -0.21, "RPBE": 0.18, "ωB97M-V": -0.28}, "agreement": "The slab's 4 methods with dispersion agree on the sign, and span 0.08 eV, or 36% of r²SCAN+rVV10's value. RPBE, without dispersion, has the opposite sign to r²SCAN+rVV10.", "zero_point_term_to_add_eV": {"r²SCAN+rVV10": -0.1}}, {"quantity": "reaction energy to the lowest product found", "definition": "The same equation's energy, to the lowest product of a separate search over sites and conformers, which a learned potential proposed and DFT relaxed. No path to that product was calculated. This case's series take this value. Its route or site, before it relaxed: at an OH bonded to one Si, with that group's own hydrogen, with H₂O passing the proton on. In it O98 is bonded to Si74 and Si113; Si113 is bonded to O98, C114, C122 and C118.", "eV": {"r²SCAN+rVV10": -0.3, "HSE06-D3(BJ)": -0.38, "rev-vdW-DF2": -0.27, "RPBE": 0.18, "ωB97M-V": -0.36}, "agreement": "The slab's 4 methods with dispersion agree on the sign, and span 0.11 eV, or 37% of r²SCAN+rVV10's value. RPBE, without dispersion, has the opposite sign to r²SCAN+rVV10."}, {"quantity": "reaction energy before anything leaves", "definition": "The energy of the path's end less that of the reactants apart.", "eV": {"r²SCAN+rVV10": -1.13, "CCSD(T) on a cluster": -1.1, "HSE06-D3(BJ)": -1.14, "rev-vdW-DF2": -0.98, "RPBE": 0.18, "ωB97M-V": -1.08}, "agreement": "The slab's 4 methods with dispersion agree on the sign, and span 0.16 eV, or 14% of r²SCAN+rVV10's value. RPBE, without dispersion, has the opposite sign to r²SCAN+rVV10.", "zero_point_term_to_add_eV": {"r²SCAN+rVV10": 0.09}}, {"quantity": "desorption energy of what leaves", "definition": "The energy of the products apart less that of the path's end. It includes the surface's relaxation afterwards, and no barrier to it was searched for.", "eV": {"r²SCAN+rVV10": 0.9, "CCSD(T) on a cluster": 0.77, "HSE06-D3(BJ)": 0.85, "rev-vdW-DF2": 0.77, "RPBE": -0.01, "ωB97M-V": 0.8}, "agreement": "The slab's 4 methods with dispersion agree on the sign, and span 0.13 eV, or 14% of r²SCAN+rVV10's value.", "zero_point_term_to_add_eV": {"r²SCAN+rVV10": -0.19}}], "rate_constants": {"about": "log₁₀ of rates in s⁻¹ over one saddle at one site, by harmonic transition-state theory. Each takes its method's energies, and r²SCAN+rVV10's quantum vibrations of the atoms that the zero-point terms cover, with those under 50 cm⁻¹ raised to that. The spread is that of the methods with dispersion. It isn't the whole error, since tunnelling, other paths, anharmonic motion and the other atoms' entropy are left out. None is given where a barrier is too low for the theory, or from a molecule that the method binds by under 3kT. They haven't been checked against measurements, and aren't rates of growth or etching.", "tables": [{"of": "From the adsorbed complex over saddle 1. The molecule can desorb instead, so this doesn't rank gases by how readily they react.", "rates": [{"celsius": 100, "log10_per_second": {"r²SCAN+rVV10": -4.5, "CCSD(T) on a cluster": -6.3, "HSE06-D3(BJ)": -5.8, "rev-vdW-DF2": -4.6, "RPBE": null, "ωB97M-V": -5.3}, "spread_in_decades": 1.8}, {"celsius": 200, "log10_per_second": {"r²SCAN+rVV10": -1.3, "CCSD(T) on a cluster": -2.7, "HSE06-D3(BJ)": -2.3, "rev-vdW-DF2": -1.4, "RPBE": null, "ωB97M-V": -1.8}, "spread_in_decades": 1.4}, {"celsius": 300, "log10_per_second": {"r²SCAN+rVV10": 0.8, "CCSD(T) on a cluster": -0.3, "HSE06-D3(BJ)": 0.0, "rev-vdW-DF2": 0.8, "RPBE": null, "ωB97M-V": 0.4}, "spread_in_decades": 1.1}, {"celsius": 400, "log10_per_second": {"r²SCAN+rVV10": 2.3, "CCSD(T) on a cluster": 1.3, "HSE06-D3(BJ)": 1.6, "rev-vdW-DF2": 2.3, "RPBE": null, "ωB97M-V": 1.9}, "spread_in_decades": 1.0}]}, {"of": "Backwards from intermediate 2 over saddle 1. The molecule can desorb instead, so this doesn't rank gases by how readily they react. In CCSD(T) on a cluster another saddle or minimum gives a larger rise, so there the step is probably slower.", "rates": [{"celsius": 100, "log10_per_second": {"r²SCAN+rVV10": -3.0, "CCSD(T) on a cluster": -2.1, "HSE06-D3(BJ)": -3.5, "rev-vdW-DF2": -2.3, "RPBE": null, "ωB97M-V": -1.5}, "spread_in_decades": 2.0}, {"celsius": 200, "log10_per_second": {"r²SCAN+rVV10": 0.4, "CCSD(T) on a cluster": 1.1, "HSE06-D3(BJ)": 0.0, "rev-vdW-DF2": 1.0, "RPBE": null, "ωB97M-V": 1.5}, "spread_in_decades": 1.5}, {"celsius": 300, "log10_per_second": {"r²SCAN+rVV10": 2.6, "CCSD(T) on a cluster": 3.2, "HSE06-D3(BJ)": 2.3, "rev-vdW-DF2": 3.1, "RPBE": null, "ωB97M-V": 3.6}, "spread_in_decades": 1.3}, {"celsius": 400, "log10_per_second": {"r²SCAN+rVV10": 4.2, "CCSD(T) on a cluster": 4.7, "HSE06-D3(BJ)": 3.9, "rev-vdW-DF2": 4.6, "RPBE": null, "ωB97M-V": 5.0}, "spread_in_decades": 1.1}]}]}, "notes": ["Where two minima follow each other on the path, the saddle between them wasn't located. They can differ in conformation or in bonding."], "states": {"about": "All of these are r²SCAN+rVV10's, unless a key names another method. An atom's number is its place in the cell, and a bonded neighbour is any atom within about 1.3 times the sum of the covalent radii, which at a saddle can be a mere contact. Energies count from the surface before the step, with any arriving gas far away. An imaginary wavenumber is from DFT's curvature along a direction that the optimiser's model gave, so its size is a lower limit. Stiff vibrations are the harmonic ones above 1300 cm⁻¹, of the atoms around the reacting bonds alone. A slab's gap and edges are those of the whole thin slab at its k-points, surface states and underside included, so they aren't the material's own. Where a molecule has no bound empty level, its LUMO is a state of its box. The dipole is the whole cell's, and is positive where its positive end is on top.", "in_order": [{"state": "the surface before the step", "is": "a minimum", "lengths_Å": {"O105–H109": 0.96}, "stiff_vibrations_per_cm": [3799], "bonded_neighbours_Å": {"O105": "H109 0.96, Si81 1.63", "H109": "O105 0.96"}, "bader_charges_e": {"O105": -1.45, "H109": 0.62}, "gap_eV": {"r²SCAN+rVV10": 6.72, "HSE06-D3(BJ)": 7.77}, "band_edges_from_the_vacuum_eV": {"r²SCAN+rVV10": {"highest_filled": -8.31, "lowest_empty": -1.59}, "HSE06-D3(BJ)": {"highest_filled": -9.17, "lowest_empty": -1.4}}, "dipole_e_Å": -0.08}, {"state": "the first arriving gas", "is": "a molecule of SiC₃H₉Cl", "lengths_Å": {"Si113–Cl126": 2.08}, "bonded_neighbours_Å": {"Si113": "C122 1.86, C118 1.86, C114 1.86, Cl126 2.08", "Cl126": "Si113 2.08"}, "bader_charges_e": {"Si113": 2.96, "Cl126": -0.81}, "homo_lumo_gap_eV": {"r²SCAN+rVV10": 7.09, "HSE06-D3(BJ)": 7.36}}, {"state": "the second arriving gas", "is": "a molecule of H₂O", "lengths_Å": {"O127–H128": 0.96}, "stiff_vibrations_per_cm": [1642, 3811, 3913], "bonded_neighbours_Å": {"O127": "H128 0.96, H129 0.96", "H128": "O127 0.96"}, "bader_charges_e": {"O127": -1.13, "H128": 0.57}, "homo_lumo_gap_eV": {"r²SCAN+rVV10": 7.22, "HSE06-D3(BJ)": 7.97}}, {"state": "the adsorbed complex", "is": "a minimum off the path, the lowest that was found with the gas whole, which may lie at another site", "energy_eV": -1.3, "lengths_Å": {"H128–Cl126": 2.48, "O127–H128": 0.97, "Si113–Cl126": 2.11, "O127–H102": 1.74, "O127–H109": 1.8}, "bonded_neighbours_Å": {"H102": "O98 0.98", "H109": "O105 0.97", "Si113": "C122 1.85, C114 1.86, C118 1.86, Cl126 2.11", "Cl126": "Si113 2.11", "O127": "H128 0.97, H129 0.97", "H128": "O127 0.97"}, "bader_charges_e": {"H102": 0.65, "H109": 0.65, "Si113": 2.94, "Cl126": -0.8, "O127": -1.23, "H128": 0.61, "sum over the atoms from the gas": 0.04}, "gap_eV": {"r²SCAN+rVV10": 6.03, "HSE06-D3(BJ)": 6.83}, "dipole_e_Å": 0.02}, {"state": "the path's start", "is": "a minimum", "energy_eV": -1.12, "lengths_Å": {"H109–O127": 1.7, "H128–Cl126": 3.48, "Si113–O105": 3.77, "O127–H128": 0.97, "O105–H109": 0.99, "Si113–Cl126": 2.12}}, {"state": "saddle 1", "is": "a saddle", "energy_eV": -0.15, "lengths_Å": {"H109–O127": 1.55, "H128–Cl126": 2.63, "Si113–O105": 2.16, "O127–H128": 0.97, "O105–H109": 1.02, "Si113–Cl126": 2.41}, "angles_deg": {"H128–O127–H109": 102, "O105–H109–O127": 168, "O127–H128–Cl126": 121, "Si113–Cl126–H128": 90, "H109–O105–Si113": 106, "Cl126–Si113–O105": 75}, "imaginary_wavenumber_per_cm": 126, "bonded_neighbours_Å": {"O105": "H109 1.02, Si81 1.64, Si113 2.16", "H109": "O105 1.02", "Si113": "C118 1.86, C114 1.88, C122 1.88, O105 2.16, Cl126 2.41", "Cl126": "Si113 2.41", "O127": "H128 0.97, H129 0.97", "H128": "O127 0.97"}, "bader_charges_e": {"O105": -1.54, "H109": 0.67, "Si113": 2.89, "Cl126": -0.74, "O127": -1.2, "H128": 0.6}, "gap_eV": {"r²SCAN+rVV10": 5.51, "HSE06-D3(BJ)": 6.29}, "dipole_e_Å": -0.02}, {"state": "intermediate 1", "is": "a minimum", "energy_eV": -1.29, "lengths_Å": {"H109–O127": 1.01, "H128–Cl126": 1.74, "Si113–O105": 1.71, "O127–H128": 1.09, "O105–H109": 1.62, "Si113–Cl126": 4.28}}, {"state": "intermediate 2", "is": "a minimum", "energy_eV": -1.29, "lengths_Å": {"H109–O127": 1.0, "H128–Cl126": 1.73, "Si113–O105": 1.71, "O127–H128": 1.09, "O105–H109": 1.63, "Si113–Cl126": 4.27}, "bonded_neighbours_Å": {"O105": "Si81 1.64, Si113 1.71", "H109": "O127 1.00", "Si113": "O105 1.71, C118 1.86, C114 1.86, C122 1.86", "Cl126": "none", "O127": "H129 0.99, H109 1.00, H128 1.09", "H128": "O127 1.09"}, "bader_charges_e": {"O105": -1.67, "H109": 0.66, "Si113": 3.03, "Cl126": -0.7, "O127": -1.2, "H128": 0.59}, "gap_eV": {"r²SCAN+rVV10": 5.73, "HSE06-D3(BJ)": 6.55}, "dipole_e_Å": -0.03}, {"state": "saddle 2", "is": "a saddle", "energy_eV": -0.99, "lengths_Å": {"H109–O127": 0.97, "H128–Cl126": 1.34, "Si113–O105": 1.69, "O127–H128": 1.64, "O105–H109": 1.9, "Si113–Cl126": 4.0}, "angles_deg": {"H128–O127–H109": 104, "O105–H109–O127": 148, "O127–H128–Cl126": 171, "Si113–Cl126–H128": 63, "H109–O105–Si113": 108, "Cl126–Si113–O105": 66}, "imaginary_wavenumber_per_cm": 318, "bonded_neighbours_Å": {"O105": "Si81 1.62, Si113 1.69", "H109": "O127 0.97", "Si113": "O105 1.69, C118 1.85, C114 1.86, C122 1.87", "Cl126": "H128 1.34", "O127": "H109 0.97, H129 0.97", "H128": "Cl126 1.34"}, "bader_charges_e": {"O105": -1.68, "H109": 0.62, "Si113": 3.04, "Cl126": -0.46, "O127": -1.22, "H128": 0.42}, "gap_eV": {"r²SCAN+rVV10": 6.18, "HSE06-D3(BJ)": 7.04}, "dipole_e_Å": 0.03}, {"state": "the path's end", "is": "a minimum", "energy_eV": -1.13, "lengths_Å": {"H109–O127": 0.97, "H128–Cl126": 1.29, "Si113–O105": 1.69, "O127–H128": 2.01, "O105–H109": 1.89, "Si113–Cl126": 4.06}, "bonded_neighbours_Å": {"O105": "Si81 1.63, Si113 1.69", "H109": "O127 0.97", "Si113": "O105 1.69, C118 1.86, C114 1.86, C122 1.87", "Cl126": "H128 1.29", "O127": "H109 0.97, H129 0.97", "H128": "Cl126 1.29"}, "bader_charges_e": {"O105": -1.68, "H109": 0.62, "Si113": 3.04, "Cl126": -0.36, "O127": -1.23, "H128": 0.36}, "gap_eV": {"r²SCAN+rVV10": 6.23, "HSE06-D3(BJ)": 7.07}, "dipole_e_Å": 0.16}, {"state": "the surface after the step", "is": "a minimum", "lengths_Å": {"Si113–O105": 1.67}, "bonded_neighbours_Å": {"O105": "Si81 1.61, Si113 1.67", "Si113": "O105 1.67, C122 1.86, C118 1.86, C114 1.86"}, "bader_charges_e": {"O105": -1.69, "Si113": 3.05}, "gap_eV": {"r²SCAN+rVV10": 5.94, "HSE06-D3(BJ)": 6.79}, "band_edges_from_the_vacuum_eV": {"r²SCAN+rVV10": {"highest_filled": -7.3, "lowest_empty": -1.35}, "HSE06-D3(BJ)": {"highest_filled": -7.97, "lowest_empty": -1.18}}, "dipole_e_Å": 0.14}, {"state": "the first leaving gas", "is": "a molecule of HCl", "lengths_Å": {"H128–Cl126": 1.28}, "stiff_vibrations_per_cm": [2972], "bonded_neighbours_Å": {"Cl126": "H128 1.28", "H128": "Cl126 1.28"}, "bader_charges_e": {"Cl126": -0.29, "H128": 0.29}, "homo_lumo_gap_eV": {"r²SCAN+rVV10": 7.77, "HSE06-D3(BJ)": 8.29}}, {"state": "the second leaving gas", "is": "a molecule of H₂O", "lengths_Å": {"H109–O127": 0.96}, "stiff_vibrations_per_cm": [1642, 3809, 3912], "bonded_neighbours_Å": {"H109": "O127 0.96", "O127": "H109 0.96, H129 0.96"}, "bader_charges_e": {"H109": 0.57, "O127": -1.13}, "homo_lumo_gap_eV": {"r²SCAN+rVV10": 7.22, "HSE06-D3(BJ)": 7.97}}]}, "structures": {"about": "Positions in Å of the reacting groups and the atoms that hold them, with the vacuum along +z. The slab is periodic in its plane, so two bonded atoms may be printed a cell apart. The minima and saddles are r²SCAN+rVV10's.", "the path's start": "Si81 5.13 12.24 12.84; O105 4.89 11.63 14.31; H109 5.55 11.01 14.71; Si113 2.87 11.08 17.45; C114 2.41 12.60 16.49; H115 1.36 12.57 16.19; H116 2.56 13.49 17.11; H117 3.04 12.68 15.60; C118 4.62 11.09 18.03; H119 4.77 11.92 18.72; H120 4.88 10.16 18.54; H121 5.32 11.21 17.20; C122 1.67 10.74 18.82; H123 1.91 9.82 19.35; H124 1.69 11.56 19.55; H125 0.65 10.66 18.45; Cl126 2.64 9.43 16.12; O127 6.39 9.74 15.47; H128 5.93 8.99 15.05; H129 7.31 9.54 15.27", "saddle 1": "Si81 5.15 12.28 12.83; O105 5.02 11.70 14.36; H109 5.66 10.97 14.67; Si113 3.93 12.33 16.12; C114 4.25 14.05 15.42; H115 3.67 14.32 14.54; H116 3.98 14.76 16.21; H117 5.31 14.20 15.18; C118 5.23 12.02 17.41; H119 5.21 12.88 18.09; H120 5.03 11.13 17.99; H121 6.23 11.95 16.99; C122 2.22 12.54 16.86; H123 2.03 11.80 17.64; H124 2.13 13.54 17.29; H125 1.42 12.42 16.13; Cl126 3.31 10.03 15.78; O127 6.52 9.94 15.44; H128 5.85 9.35 15.79; H129 7.17 9.36 14.99", "saddle 2": "Si81 5.17 12.37 12.86; O105 5.00 11.97 14.42; H109 6.09 10.54 15.03; Si113 4.72 13.01 15.73; C114 5.18 14.75 15.24; H115 4.63 15.10 14.36; H116 4.94 15.43 16.06; H117 6.24 14.84 15.03; C118 5.78 12.44 17.14; H119 5.66 13.14 17.98; H120 5.50 11.45 17.49; H121 6.84 12.43 16.88; C122 2.91 12.94 16.16; H123 2.58 13.88 16.62; H124 2.31 12.72 15.28; H125 2.70 12.14 16.87; Cl126 3.30 9.31 16.26; O127 6.16 9.71 15.54; H128 4.61 9.43 16.03; H129 6.89 9.19 15.17", "the path's end": "Si81 5.18 12.33 12.85; O105 5.01 11.90 14.41; H109 6.01 10.39 14.94; Si113 4.77 12.93 15.73; C114 5.29 14.66 15.29; H115 4.75 15.05 14.43; H116 5.08 15.32 16.14; H117 6.36 14.73 15.08; C118 5.79 12.26 17.13; H119 5.67 12.90 18.01; H120 5.49 11.25 17.41; H121 6.85 12.24 16.88; C122 2.95 12.93 16.15; H123 2.65 13.91 16.54; H124 2.36 12.68 15.26; H125 2.70 12.18 16.90; Cl126 3.06 9.31 16.41; O127 6.15 9.50 15.31; H128 4.29 9.21 16.02; H129 7.07 9.24 15.12"}, "run_times": ["search for the step's paths with the learned potential PET-MAD and D3(BJ) (129 atoms): 5,566 s on 16 vCPUs (Intel Xeon).", "first guesses at the step's saddles with the learned potential PET-MAD and D3(BJ) (129 atoms): 561 s on 16 vCPUs (AMD EPYC).", "searches for saddles and their ends with a learned potential, and not DFT, 3 runs (129 atoms): 53 to 408 s each on one shared H100.", "turning groups about their bonds, with no energies: 3 s on 4 vCPUs (AMD EPYC).", "relaxations with a learned potential, and not DFT, 2 runs (124 to 129 atoms): 48 to 50 s each on one shared H100.", "checks of the proposed structures with the learned potential PET-MAD and D3(BJ), 2 runs (129 atoms): 81 to 417 s each on 8 vCPUs (AMD EPYC).", "r²SCAN+rVV10 relaxation in our DFT code, with the learned potential PET-MAD choosing the steps, 11 runs (112 to 129 atoms): 40 to 205 s each on 16 vCPUs (AMD EPYC).", "r²SCAN+rVV10 single point in our DFT code, with a search for lower electronic states, 17 runs (112 to 129 atoms): 43 to 112 s each on 16 vCPUs (AMD EPYC, Intel Xeon).", "r²SCAN+rVV10 relaxation of a molecule in our DFT code, with the learned potential PET-MAD choosing the steps, 4 runs (2 to 14 atoms): 12 to 29 s each on 8 vCPUs (AMD EPYC, Intel Xeon).", "r²SCAN+rVV10 single point of a molecule in our DFT code, with a search for lower electronic states, 4 runs (2 to 14 atoms): 15 to 25 s each on 8 vCPUs (AMD EPYC).", "r²SCAN+rVV10 search for saddles and their ends in our DFT code, with the learned potential PET-MAD choosing the steps (129 atoms): 2,444 s on 16 vCPUs (AMD EPYC).", "search for the lowest product with the learned potential PET-MAD and D3(BJ) (129 atoms): 528 s on 16 vCPUs (Intel Xeon).", "rev-vdW-DF2 single point in our DFT code, with a search for lower electronic states, 3 runs (112 to 129 atoms): 34 to 73 s each on 16 vCPUs (AMD EPYC).", "RPBE single point in our DFT code, with a search for lower electronic states, 3 runs (112 to 129 atoms): 29 to 146 s each on 16 vCPUs (AMD EPYC, Intel Xeon).", "HSE06-D3(BJ) single point in our DFT code, with a search for lower electronic states, 3 runs (112 to 129 atoms): 18 to 23 s each on one H200.", "ωB97M-V single point in our DFT code, with a search for lower electronic states, 3 runs (112 to 129 atoms): 29 to 30 s each on one H200.", "rev-vdW-DF2 single point of a molecule in our DFT code, with a search for lower electronic states, 4 runs (2 to 14 atoms): 11 to 24 s each on 8 vCPUs (AMD EPYC, Intel Xeon).", "RPBE single point of a molecule in our DFT code, with a search for lower electronic states, 4 runs (2 to 14 atoms): 6 to 15 s each on 8 vCPUs (AMD EPYC, Intel Xeon).", "HSE06-D3(BJ) single point of a molecule in our DFT code, with a search for lower electronic states, 4 runs (2 to 14 atoms): 12 to 30 s each on 8 vCPUs (AMD EPYC).", "ωB97M-V single point of a molecule in our DFT code, with a search for lower electronic states, 4 runs (2 to 14 atoms): 34 to 75 s each on 8 vCPUs (AMD EPYC).", "rev-vdW-DF2 single points on 5 structures in our DFT code, with a search for lower electronic states (129 atoms): 236 s on 16 vCPUs (AMD EPYC).", "RPBE single points on 5 structures in our DFT code, with a search for lower electronic states (129 atoms): 183 s on 16 vCPUs (AMD EPYC).", "HSE06-D3(BJ) single points on 5 structures in our DFT code, with a search for lower electronic states (129 atoms): 75 s on one H200.", "ωB97M-V single points on 5 structures in our DFT code, with a search for lower electronic states (129 atoms): 137 s on one H200.", "r²SCAN+rVV10 force constants by finite differences in our DFT code, 7 runs (112 to 129 atoms): 117 to 1,295 s each on 16 vCPUs (AMD EPYC).", "r²SCAN+rVV10 force constants by finite differences in our DFT code, 4 runs (2 to 14 atoms): 35 to 308 s each on 8 vCPUs (AMD EPYC).", "single points of a molecule or a capped cluster in HSE06-D3(BJ), ωB97M-V, r²SCAN+rVV10, in a triple-zeta basis, in our DFT code, 11 runs (2 to 23 atoms): 4 to 33 s each on 8 vCPUs (AMD EPYC, Intel Xeon).", "CCSD(T) of a molecule or a capped cluster in a triple-zeta basis, with MP2 in a quadruple-zeta one, in our DFT code, 5 runs (2 to 14 atoms): 4 to 58 s each on 8 vCPUs (AMD EPYC, Intel Xeon).", "CCSD(T) of a molecule or a capped cluster in a triple-zeta basis, with MP2 in a quadruple-zeta one, in our DFT code, 6 runs (18 to 23 atoms): 57 to 226 s each on 16 vCPUs (AMD EPYC, Intel Xeon)."]}